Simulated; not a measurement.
{"formula": "Cs2MoI5Br", "space_group": "I4mm", "property": "electric field gradients and quadrupole couplings", "method": {"name": "r²SCAN+U+rVV10 (U = 2.7 eV on Mo)", "program": "dft", "known_error": "In our tests on 74 crystals, none a known magnet or with a U, 83 quadrupole couplings lay typically 10% from the measured ones, but small ones can be far off, and in four salts with nearly degenerate d orbitals Fe's Mössbauer splittings were mostly 1.6 to 3 times too large."}, "notes": ["The gradients are for atoms at rest. Vzz is the tensor's principal value of largest size. A coupling is the size of eQVzz/h, for the isotope's tabulated quadrupole moment Q (Stone, IAEA, INDC(NDS)-0833, 2021). A site's number counts its element's sites in the structure's order.", "Spin–orbit coupling is left out, which can move the gradients at and beside I. In our tests it moved some heavy elements' by next to nothing, and Bi's in Bi₂Se₃ by over half.", "The gradients are those of the magnetic state, whose order, uneven filling of the orbitals or slight distortion can give a site a gradient or an asymmetry that the structure's symmetry forbids. Where it makes a site's atoms differ, the largest is given. An NQR line leaves out the hyperfine field of that order, which would split it.", "The remaining notes are on the crystal's structure and ground state.", "r²SCAN+U+rVV10 can choose the wrong magnetic order, or give one to a crystal that really has none."], "caution": "Some of these results are doubtful; see the notes after them.", "structure": {"cell": {"a": 7.721, "c": 12.119}, "sites": [["Cs", "4b", 0, 0.5, 0], ["Mo", "2a", 0, 0, 0.2467], ["I", "2a", 0, 0, 0.48], ["I", "8c", 0.2572, 0.2572, 0.249], ["Br", "2a", 0, 0, 0.0296]], "relaxed_in": "r²SCAN+U+rVV10 (U = 2.7 eV on Mo)", "starting_structure": "a calculated one from the Alexandria database"}, "values": {"sites": {"Cs": {"Vzz_1e21_V_per_m2": 2.09, "asymmetry": 0.92, "isotope": "133Cs", "quadrupole_coupling_size_MHz": 0.173, "highest_NQR_line_MHz": 0.034}, "Mo": {"Vzz_1e21_V_per_m2": -4.38, "asymmetry": 0.0, "isotope": "95Mo", "quadrupole_coupling_size_MHz": 2.33, "highest_NQR_line_MHz": 0.7}, "I1": {"Vzz_1e21_V_per_m2": 35.3, "asymmetry": 0.0, "isotope": "127I", "quadrupole_coupling_size_MHz": 588, "highest_NQR_line_MHz": 176}, "I2": {"Vzz_1e21_V_per_m2": -35.0, "asymmetry": 0.47, "isotope": "127I", "quadrupole_coupling_size_MHz": 582, "highest_NQR_line_MHz": 168}, "Br": {"Vzz_1e21_V_per_m2": 23.8, "asymmetry": 0.0, "Vzz_axis": "along c (towards a neighbouring Mo)", "isotope": "79Br", "quadrupole_coupling_size_MHz": 178, "highest_NQR_line_MHz": 88.8}}}, "ground_state": {"method": "r²SCAN+U+rVV10", "program": "dft", "energy_above_hull_meV_per_atom": 51, "magnetic_order": "antiferromagnetic", "kind_of_order_is_decided_in_this_method": false}, "notes_on_the_results": {"notes": ["By Löwdin's projections, Br's p orbital along the axis of Vzz holds 1.68 electrons, and the two across it 1.87 each on average. These counts move charge from anions to cations, so they compare only between sites with like neighbours, and to about 0.03 electron. In our tests an imbalance of under 0.2 electron followed the gradient poorly.", "At Cs, Mo, I1 and I2, a coarser mesh of k-points may change the gradient by up to a quarter, or by 0.04 × 10²¹ V/m² where it is small.", "Where the asymmetry is near 1, Vzz's sign and axis say little.", "The remaining notes are on the crystal's structure and ground state.", "The magnetic order is undecided, since the lowest states are too close to rank with confidence.", "The electrons with a U may settle in several states, and this is the lowest that a search found in this cell.", "The crystal comes out as a metal with its U, which suits insulators: a U favours moments, and an order of charges or orbitals that would open a gap can be missed.", "Spin–orbit coupling takes the ground state's density of states at the Fermi level from 0.37 to 0.60 per eV per atom. So large a change may come from a sharp peak, and is then unreliable."]}, "run_times": {"this_property": ["r²SCAN+U+rVV10 single point with electric field gradients, 2 runs (18 atoms, spin-polarised): 2.1 min (128 k-points) and 2.8 min (294 k-points) on 16 vCPUs (Intel Xeon).", "r²SCAN+U+rVV10 single point (18 atoms, 128 k-points, spin-polarised): 2.1 min on 16 vCPUs (Intel Xeon).", "Together these used 1.9 vCPU-hours."]}}